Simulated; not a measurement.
{"formula": "VRhIr", "space_group": "Cmcm", "property": "Bader charges", "method": {"name": "r²SCAN, with Bader's analysis of the density", "program": "our DFT code", "known_error": "In our tests on over 100 crystals, our DFT code's and VASP's mean charges of an element differed by 0.01 e in the median, and by about 0.3 e at most, in perchlorates, where our DFT code's match a calculation with all the electrons."}, "notes": ["A Bader charge is not an oxidation state: in a salt it's usually smaller, and in an alloy it also counts how the atoms share the space.", "Our own script averages the atoms' charges, and gives any maximum of the density on a bond between two like atoms of a non-metal or metalloid to those atoms.", "Electrons between the atoms, as in an electride, count as an atom's unless the density has a maximum there.", "The values leave out spin–orbit coupling."], "values": {"mean_charges_e": {"V": 1.23, "Rh": -0.38, "Ir": -0.85}, "mean_basin_volumes_Å3": {"V": 9.0, "Rh": 14.7, "Ir": 17.1}}, "structure": {"cell": {"a": 2.74, "b": 13.879, "c": 4.295}, "sites": [["V", "4c", 0, 0.1088, 0.25], ["Rh", "4c", 0, 0.7725, 0.25], ["Ir", "4c", 0, 0.4411, 0.25]], "relaxed_in": "r²SCAN", "starting_structure": "a calculated one from the Alexandria database"}, "ground_state": {"method": "r²SCAN", "program": "our DFT code", "energy_above_hull_meV_per_atom": 79, "magnetic_order": "none"}, "run_times": {"this_property": ["Our DFT code, r²SCAN single point with Bader charges (6 atoms, 1,080 k-points): 46 s on 4 vCPUs (Intel Xeon)."]}}